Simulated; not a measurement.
{"title": "Diffusion of Mo through NbSi₂, by Nb vacancies", "series": ["Guests in NbSi₂, on the Nb site", "Mo in silicides, on a metal's site"], "method": "Plane-wave PAW DFT in our DFT code, in a neutral periodic cell of the ideal crystal, of fixed size, at 0 K, with no zero-point energy or spin–orbit coupling. The learned potential PET-OMat-S 1.0 proposed starting structures, and gives none of the values. r²SCAN relaxed them with quicker settings: a 2×2×2 k-mesh, a smearing of 0.2 eV, coarser grids, larger cores for a host's late metals, and plane waves that fade out around 390 eV. r²SCAN's energies are single points at those structures, on a 5×5×5 mesh (interpolated from a coarser one) with that cutoff at 450 eV and a search for lower electronic and magnetic states, and are extrapolated from a smearing of 0.1 eV to none. PBEsol, RPBE and optB86b-vdW gave single points on the coarse mesh, with spin only where r²SCAN has moments and with those structures stretched to each one's own lattice, and take r²SCAN's correction for the mesh.", "search": "The potential found 11 forms and tried 43 paths between them. r²SCAN then made 16 relaxations, screened the saddles that could matter by single points, and made 12 climbing-image elastic bands, from bent starts. No saddle's vibrations were calculated. The search allows one vacancy, within 5.9 Å of the guest, and at most one host atom on a wrong site, so it leaves out clusters of vacancies. This is diffusion through the perfect lattice, while in a real film grain boundaries are often much faster.", "definitions": "The migration barrier is the highest saddle of the lowest path found on which the guest can travel without end, over the defect's lowest form. The pair has to travel as a whole, so the vacancy must also get round the guest, or leave it and come back. A binding energy is positive where the two attract. The activation energies are the highest saddle over the lone guest on its site, with and without the cost of making the vacancy, and hold at low temperature while few guests are paired. But where a vacancy costs less than the binding energy, most guests on these sites are paired in equilibrium, so the one with equilibrium vacancies counts from the pair, and equals the migration barrier. Clusters aren't allowed for. A guest that prefers another sort of site has to pay that difference too. A removed host atom goes to a reservoir at either of two limits. Each is where the host meets that pure element (body-centred cubic Nb; diamond-cubic Si) or, if that comes first, where the other element's vacancies cost nothing. Each method has its own limits, which are named as in r²SCAN. These are outer bounds, which ignore antisites, the host's other compounds and any that the guest would form. A relaxation volume is by how much the defect would swell the crystal at a fixed shape (which the bulk modulus also assumes), and directions are on the conventional cell's three axes.", "known_errors": "Against measurements, the main method's activation energies with equilibrium vacancies, taken at a pure element's chemical potential or midway between the two and not at these records' narrower limits, were 51% off on average (2.25 eV, and at worst 101% too high, for Mo in MoSi₂) for 10 cases in TiC, ZrC, NbC, NiAl, MoSi₂, TiSi₂, CoSi₂ and TiN, and 9 were too high. That misses our mark for the values. The other functionals erred alike. The cell's size and the search's limits explain a part. The rest, which wasn't tested, is probably that real samples are off stoichiometry, and diffuse by clusters of defects or along boundaries. So diffusion in a real film may be many decades faster. The barrier wasn't checked apart from the other terms. In tests, a final mesh 1.6 times as dense moved 9 barriers by 0.01 eV on average (0.4% of their size, and 0.03 eV at most), and 21 vacancies' formation energies by 0.03 eV on average (1.4% of their size, and 0.13 eV at most). Cells of twice the size moved 14 barriers by 0.09 eV on average (3.0% of their size, and 0.39 eV at most), and 12 vacancies' formation energies by 0.07 eV on average (2.3% of their size, and 0.29 eV at most). VASP in our DFT code's place moved 7 barriers by 0.01 eV on average (0.3% of their size, and 0.02 eV at most), and 4 vacancies' formation energies by 0.01 eV on average (0.3% of their size, and 0.02 eV at most). The search can miss a lower path or form. Of 53 routes that a test searched again, twice as hard and with other potentials, 4 ended with a saddle or a resting form over 0.1 eV lower, and 2 with one that much higher, by up to 23% of the barrier. Binding energies are less sure in proportion. The denser mesh moved 7 of them by 0.03 eV on average (9% of their size, and 0.06 eV at most), and the larger cells moved 10 by 0.04 eV (10%, and 0.14 eV at most).", "doubts": ["Some of these results are doubtful; see the notes after them."], "host": {"name": "NbSi₂", "structure": "CrSi₂ type", "space_group": "P6_222 (180)", "r²SCAN lattice constants, Å": [4.795, 4.795, 6.582], "r²SCAN bulk modulus, GPa": 185, "supercell": "162 sites, at least 13.16 Å from their images", "formation energy, eV per atom": {"r²SCAN": -0.54, "PBEsol": -0.66, "RPBE": -0.53, "optB86b-vdW": -0.53}, "r²SCAN mean Bader charges, e": {"Nb": 0.9, "Si": -0.45}, "r²SCAN chemical potentials, in eV from the pure elements'": {"Nb-rich": {"Nb": 0.0, "Si": -0.8}, "Si-rich": {"Nb": -1.61, "Si": 0.0}}}, "values": {"migration barrier, eV": {"r²SCAN": 5.2, "PBEsol": 5.16, "RPBE": 4.89, "optB86b-vdW": 4.99}, "vacancy's formation energy, eV": {"against pure Nb": {"r²SCAN": 3.97, "PBEsol": 3.84, "RPBE": 3.58, "optB86b-vdW": 3.65}, "Nb-rich": {"r²SCAN": 3.97, "PBEsol": 3.84, "RPBE": 3.58, "optB86b-vdW": 3.65}, "Si-rich": {"r²SCAN": 2.36, "PBEsol": 1.87, "RPBE": 2.0, "optB86b-vdW": 2.05}}, "activation energy with equilibrium vacancies, eV": {"Nb-rich": {"r²SCAN": 8.95, "PBEsol": 8.81, "RPBE": 8.29, "optB86b-vdW": 8.45}, "Si-rich": {"r²SCAN": 7.35, "PBEsol": 6.83, "RPBE": 6.71, "optB86b-vdW": 6.85}}, "binding energy of the lowest pair, eV": {"r²SCAN": 0.22, "PBEsol": 0.19, "RPBE": 0.18, "optB86b-vdW": 0.19}, "activation energy at a fixed concentration of vacancies, eV": {"r²SCAN": 4.98, "PBEsol": 4.97, "RPBE": 4.71, "optB86b-vdW": 4.8}, "r²SCAN binding energy of a pair 4.79 Å apart, partly with the quicker settings, eV": -0.02, "the path's highest hop that moves the guest": {"in which": "the guest moves 1.83 Å", "its top over the lowest pair, eV": {"r²SCAN": 5.17, "PBEsol": 5.14, "RPBE": 4.86, "optB86b-vdW": 4.92}}, "directions": "That barrier is for travel along [0 0 1] or any equivalent. A vacancy that goes further than 5.9 Å from the guest wasn't tried, and might open more directions at that barrier.", "migration barrier in all three dimensions (an upper bound), eV": {"r²SCAN": 5.3, "PBEsol": 5.24, "RPBE": 4.97, "optB86b-vdW": 5.07}, "agreement": "r²SCAN, PBEsol, RPBE and optB86b-vdW put the migration barrier from 4.89 to 5.20 eV, a spread of 6% of r²SCAN's value."}, "rates": {"about": "Each is log₁₀ of a rate in s⁻¹, as ν exp(−E/kT) with that functional's energy. ν is 5 THz, the frequency in a sine-shaped well of the limiting hop's r²SCAN height, length and mass. That leaves out the entropy and the number of equivalent hops, which can add two or more decades, and an error of 0.1 eV is 0.75 decades at 400 °C.", "one pair's passages over the highest saddle": {"100 °C": {"r²SCAN": -57.6, "PBEsol": -57.0, "RPBE": -53.4, "optB86b-vdW": -54.7}, "400 °C": {"r²SCAN": -26.2, "PBEsol": -25.9, "RPBE": -23.9, "optB86b-vdW": -24.6}, "800 °C": {"r²SCAN": -11.7, "PBEsol": -11.5, "RPBE": -10.3, "optB86b-vdW": -10.7}}}, "the lowest form, in r²SCAN": {"form": "The guest is on a site of Nb, 0.03 Å from its centre. Empty site: Nb (3.3 Å from the guest).", "guest's nearest atoms' distances, Å": {"Si": [2.56, 2.57, 2.58, 2.59, 2.69, 2.69, 2.71, 2.71, 2.72, 2.82], "Nb": [3.23, 3.26, 3.28]}, "guest's Bader charge, e": 0.24, "guest's Bader volume, Å³": 15.2, "guest's moment, μB": 0.0, "relaxation volume, Å³": -8.6, "atoms around the guest (x y z from it, Å)": "Si 1.23 -0.65 -2.15; Si -1.28 0.64 -2.13; Si -1.26 -0.56 2.18; Si 1.21 0.65 2.20; Si -0.10 2.68 0.10; Si 2.36 1.31 0.02; Si 2.37 -1.32 0.04; Si -2.38 -1.31 0.01; Si -2.31 1.43 0.11; Si -0.02 -2.82 0.02; Nb 1.19 2.08 -2.17; Nb -1.23 -2.09 -2.18; Nb 1.19 -2.09 2.23"}, "the highest saddle, in r²SCAN": {"on a hop in which": "an atom of Nb moves 3.29 Å", "that atom's nearest atoms' distances, Å": {"Si": [2.45, 2.46, 2.46, 2.47, 2.94, 2.97, 3.12, 3.15]}, "guest's nearest atoms' distances, Å": {"Si": [2.52, 2.58, 2.59, 2.59, 2.69, 2.69, 2.72, 2.74, 2.77, 2.87], "Nb": [3.24, 3.28]}, "guest's Bader charge, e": 0.24, "guest's Bader volume, Å³": 15.3, "guest's moment, μB": 0.0, "relaxation volume, Å³": -0.3, "atoms around the guest (x y z from it, Å)": "Si -1.47 0.42 -2.01; Si 1.14 -0.62 -2.23; Si 1.27 0.63 2.16; Si -1.22 -0.66 2.18; Si 0.08 2.68 -0.09; Si 2.35 -1.31 -0.01; Si 2.32 1.42 -0.07; Si -2.38 -1.35 0.01; Si -2.43 1.32 0.08; Si 0.01 -2.87 0.01; Nb -1.19 2.06 2.20; Nb 1.21 -2.11 2.20; Nb -1.22 -2.17 -2.19"}, "path": {"about": "Energies here are r²SCAN's with the quicker settings, over form A, which is the lowest with the final ones. These hops can be repeated without end, and each round advances the guest by 2.19 Å along [0 0 1] on average.", "forms": {"A": {"energy, eV": 0.0, "form": "The guest is on a site of Nb, 0.03 Å from its centre. Empty site: Nb (3.3 Å from the guest)."}, "B": {"energy, eV": 5.09, "form": "The guest lies off the sites, 1.51 Å from the nearest. Empty or shared sites: Si (1.5 Å from the guest), Nb (1.8 Å from the guest), Nb (2.1 Å from the guest). An atom of Si (2.3 Å from the guest) lies off the sites, 2.29 Å from an atom of Si."}, "C": {"energy, eV": 0.19, "form": "The guest is on a site of Nb, 0.01 Å from its centre. Empty site: Nb (5.0 Å from the guest)."}, "D": {"energy, eV": 0.34, "form": "The guest is on a site of Nb, 0.01 Å from its centre. Empty site: Nb (4.7 Å from the guest)."}, "E": {"energy, eV": 0.24, "form": "The guest is on a site of Nb, 0.02 Å from its centre. Empty site: Nb (4.8 Å from the guest)."}}, "hops": [{"from": "A", "to": "B", "in which": "the guest moves 1.83 Å", "top, eV": 5.21}, {"from": "B", "to": "A", "in which": "the guest moves 2.11 Å", "top, eV": 5.2}, {"from": "A", "to": "C", "in which": "an atom of Nb moves 3.29 Å", "top, eV": 5.23}, {"from": "C", "to": "D", "in which": "an atom of Nb moves 3.3 Å", "top, eV": 5.21}, {"from": "D", "to": "E", "in which": "an atom of Nb moves 3.29 Å", "top, eV": 5.21}, {"from": "E", "to": "A", "in which": "an atom of Nb moves 3.28 Å", "top, eV": 5.01}]}, "notes_on_the_results": {"doubts": ["A host atom's hop limits the path, and atoms can take wrong sites well under its top. Cycles with two host atoms on wrong sites weren't tried, so the barrier is an upper bound."]}, "run_times": ["r²SCAN relaxation of the perfect supercell, in our DFT code (162 atoms): 75 s on 16 vCPUs (AMD EPYC).", "r²SCAN single points at the full cutoff, on the fine mesh with a search for lower electronic states, and on the coarse mesh, in our DFT code, 9 runs (161 to 162 atoms): 37 to 62 s each on one H100.", "single points in PBEsol, RPBE, optB86b-vdW, in our DFT code, 4 runs (161 to 162 atoms): 11 to 42 s each on one H100.", "relaxations of a reference crystal or molecule in each functional, in our DFT code, 8 runs (1 to 9 atoms): 4 to 49 s each on 8 vCPUs (AMD EPYC, AMD EPYC 9755).", "a search for forms and paths with the learned potential PET-OMat-S 1.0, which only proposes structures (161 atoms): 870 s on 8 vCPUs (Intel Xeon).", "a stretch of the search for the lowest path, which is many r²SCAN relaxations and elastic bands, in our DFT code (161 atoms): 400 s on one H100.", "a search for single sites' forms with the learned potential PET-OMat-S 1.0, which only proposes structures, 2 runs (161 to 162 atoms): 107 to 411 s each on 4 vCPUs (AMD EPYC).", "r²SCAN relaxations of one site, in our DFT code, 2 runs (161 to 162 atoms): 314 to 396 s each on 8 vCPUs (AMD EPYC, AMD EPYC 9755)."]}